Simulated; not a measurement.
{"title": "an adsorbed AlF taking F from the terrace, and leaving as AlF₂, on Al(111) with 9 F on the cell's terrace", "sort": "a metal adatom's uptake of a ligand, and its desorption", "process": "chemical etching, by neutral molecules or atoms in a vacuum, with no ions, light or solvent", "equation": "*AlF + *F → AlF₂(g)", "notation": "A star marks an atom or group that is bound to the metal, and (g) one molecule in the gas. The adatom is written with every ligand that touches it, whether or not that also touches the terrace.", "surface": "Al(111), with one Al adatom as *AlF, and 9 further F on the terrace in each cell (8.2 per nm²). A learned potential relaxed 240 arrangements, and DFT 3 of the lowest that have just those ligands on the adatom, a further F near it and a whole terrace. The lowest that kept those ligands and the terrace in DFT began the search for paths. But the energies count from a form that r²SCAN+rVV10 puts about 0.27 eV lower. It came from a later check, which compared the minima that DFT had already met with any new ones that a learned potential proposed and DFT relaxed, with the further F at any distance. Another may be lower still.", "series": [{"series": "A metal's adatom takes a ligand from the terrace and desorbs (the element that it takes: F; the atoms of that element that it already has: 1; its other ligands, which are O atoms: 0; the atoms of that element on the cell's terrace: 9)", "what_changes": "the metal and its face", "here": "Al on Al(111)"}, {"series": "A metal's adatom takes a ligand from the terrace and desorbs (the metal and its face: Al on Al(111); the atoms of that element that it already has: 1; its other ligands, which are O atoms: 0; the atoms of that element on the cell's terrace: 9)", "what_changes": "the element that it takes", "here": "F"}, {"series": "A metal's adatom takes a ligand from the terrace and desorbs (the metal and its face: Al on Al(111); the element that it takes: F; its other ligands, which are O atoms: 0; the atoms of that element on the cell's terrace: 9)", "what_changes": "the atoms of that element that it already has", "here": 1}, {"series": "A metal's adatom takes a ligand from the terrace and desorbs (the metal and its face: Al on Al(111); the element that it takes: F; the atoms of that element that it already has: 1; its other ligands, which are O atoms: 0)", "what_changes": "the atoms of that element on the cell's terrace", "here": 9}], "method": {"slab": "The slab was cut from the bulk crystal, with 4 atomic layers. The lowest 2 are held at the bulk's places. For this record DFT relaxed all but the 32 held atoms of the slab's 75 (Al₆₅F₁₀), in a periodic cell of 11.28 by 11.28 Å at 120° (1.10 nm²) that is 22.5 Å high.", "dft": "Plane-wave PAW DFT, with a cutoff of 570 eV (around which the plane waves fade out), a 3×3 mesh of k-points centred on Γ, Gaussian smearing of 0.2 eV and a dipole correction. Each gas is one molecule in a box, at the same cutoff. Structures were converged on r²SCAN+rVV10's own forces, to 0.03 eV/Å unless a doubt says otherwise, by our optimiser, in which a learned potential only chooses the next point. Each energy is then a single point with a search for lower electronic states, magnetic ones included. The values in rev-vdW-DF2 and RPBE are such single points on r²SCAN+rVV10's structures, and not those methods' own minima or saddles. RPBE has no dispersion term, so can put a state that dispersion binds, as it does a large adsorbed molecule, far too high. The values on a finer k-mesh are single points on the same structures.", "search": "Paths were searched with the potential PET-MAD (PET-MAD-S 1.6, learned from r²SCAN without spin), with D3(BJ) added. From 8 choices of reacting atoms it relaxed 475 poses with the bonds half made, tried to climb from 70 of them to saddles, and drove the bonds from 40 other starts, and found 40 paths, repeats included. The choices were of these sorts: with F pulled along the terrace; with F pulled off the terrace. 3 of the lowest paths were then tried in DFT. The record gives the lowest, preferring those without side reactions. Each saddle has a negative curvature in DFT, and was followed down on both sides. A lower path, or another reaction altogether, may exist. Beside those counts, a second search from 80 new starts, with another learned potential, offered DFT two further paths. The path that is given came from it.", "zero_point_terms": "They are harmonic, from the vibrations of 12 atoms at and around the reacting bonds, with all the others held.", "warnings": "The optimiser's points go through the program's interface for dynamics, which can warn of a trajectory's energy whenever the search jumps to an unrelated structure. A real change of electronic state at a given structure shows against its single point, and is then listed as a doubt."}, "known_errors": ["This sort of step hasn't been checked against measurements. In a related check of 14 measured bonds of H, O, Cl and I atoms to metals, r²SCAN+rVV10 overbound by a mean 12% (28% in the four with a halogen), where RPBE erred by 5%.", "In 25 such steps whose site and path were searched again, from other seeds and harder, the barrier moved by a mean 0.09 eV (16%). It fell by 0.1 to 0.2 eV in four, and rose by 0.1 to 0.5 eV in six. ", "Energies are electronic ones, extrapolated to no smearing, with no zero-point, thermal or entropy terms and no spin–orbit coupling. They hold for this slab and coverage, and the slab's size wasn't varied for this case.", "The adatom stands for one that a step edge, an ion or earlier etching has supplied, and the cost of making it isn't included. Real metals often etch through a thicker reacted layer, or as dimers and trimers, which weren't calculated."], "doubts": ["The leaving molecule has an open shell, for which semilocal DFT without spin–orbit coupling is less sure. That bears only on the energies to the gas.", "Some of these results are doubtful; see the notes after them."], "reacting_bonds": {"mechanism_searched": "The adatom binds one more F, which may also stay bound to the terrace. The path ends at the adsorbed AlF₂, if that has a minimum, and the desorption is then given only as an energy.", "bonds_to_form": ["Al65–F68"], "bonds_free_to_break_or_stay": ["Al54–F68", "Al58–F68"]}, "outcome": "Two saddles were found on the path. The step's largest rise is from the path's end to the products apart. The terrace also rebuilds, with Al49, Al50, Al51, Al54, Al57, Al61 and Al62 moving by over 1.1 Å, and the path's values include that. At the path's end the new ligand is on 1 terrace atom.", "values": [{"quantity": "barrier, on a path with further reactions"}, {"quantity": "reverse barrier, on a path with further reactions"}, {"quantity": "largest rise", "definition": "Each method's own largest rise from one state to a later one, between the reactants and the products, among the states that it calculated. In r²SCAN+rVV10 it's from the path's end to the products apart.", "eV": {"r²SCAN+rVV10": 2.65, "rev-vdW-DF2": 3.26, "RPBE": 2.89, "r²SCAN+rVV10 on a finer k-mesh": 2.63}, "agreement": "The slab's 2 methods with dispersion span 0.61 eV, or 23% of r²SCAN+rVV10's value.", "zero_point_term_to_add_eV": {"r²SCAN+rVV10": 0.02}}, {"quantity": "reaction energy"}, {"quantity": "reaction energy before anything leaves"}, {"quantity": "desorption energy of what leaves", "definition": "The energy of the products apart less that of the path's end. It includes the surface's relaxation afterwards, and no barrier to it was searched for. The path's end may not be the adsorbed product's lowest form.", "eV": {"r²SCAN+rVV10": 2.65, "rev-vdW-DF2": 3.26, "RPBE": 2.89, "r²SCAN+rVV10 on a finer k-mesh": 2.63}, "agreement": "The slab's 2 methods with dispersion agree on the sign, and span 0.61 eV, or 23% of r²SCAN+rVV10's value. RPBE, without dispersion, has the same sign as r²SCAN+rVV10.", "zero_point_term_to_add_eV": {"r²SCAN+rVV10": 0.02}}, {"quantity": "reaction energy to the lowest adsorbed product found"}, {"quantity": "desorption energy from the lowest adsorbed product found", "definition": "The energy of the products apart less that of this adsorbed product. No barrier to it was searched for.", "eV": {"r²SCAN+rVV10": 2.39, "rev-vdW-DF2": 2.33, "RPBE": 1.88, "r²SCAN+rVV10 on a finer k-mesh": 2.39}, "agreement": "The slab's 2 methods with dispersion agree on the sign, and span 0.06 eV, or 3% of r²SCAN+rVV10's value. RPBE, without dispersion, has the same sign as r²SCAN+rVV10."}], "notes": ["Where two minima follow each other on the path, the saddle between them wasn't located. They can differ in conformation or in bonding.", "In the surface after the step the other adsorbed F atoms are in the lowest arrangement that was relaxed for this record, so the energies to the gas include their rearranging."], "states": {"about": "All of these are r²SCAN+rVV10's, unless a key names another method. An atom's number is its place in the cell, and a bonded neighbour is any atom within about 1.3 times the sum of the covalent radii, which at a saddle can be a mere contact. Energies count from the surface before the step, with any arriving gas far away. An imaginary wavenumber is from DFT's curvature along a direction that the optimiser's model gave, so its size is a lower limit. Bader's charges are left out where their basins were doubtful, and on a slab with covalent bonds between like atoms, where their signs can mislead. Löwdin's are on another scale, and are too positive by the electrons that their orbitals miss, as their mean shows. Atoms' moments are Hirshfeld's. Where a molecule has no bound empty level, its LUMO is a state of its box. The dipole is the whole cell's, and is positive where its positive end is on top.", "in_order": [{"state": "the surface before the step", "is": "a minimum", "energy_eV": 0.0, "lengths_Å": {"Al65–F68": 3.84, "Al54–F68": 1.82, "Al58–F68": 1.94}, "bonded_neighbours_Å": {"Al54": "F68 1.82, F67 1.82, F74 1.82, Al58 2.75, Al55 2.83, Al49 2.88, Al59 2.88, Al53 2.96, Al38 3.14", "Al58": "F68 1.94, 9 Al at 2.68 to 3.05", "F68": "Al54 1.82, Al58 1.94"}, "loewdin_charges_e": {"Al54": 0.96, "Al58": 0.33, "Al65": 0.78, "F68": -0.47, "mean of all atoms": 0.05}, "work_function_eV": 4.92, "dipole_e_Å": -0.49}, {"state": "the path's start", "is": "a minimum", "energy_eV": -0.63, "lengths_Å": {"Al65–F68": 3.82, "Al54–F68": 1.81, "Al58–F68": 1.94}, "bonded_neighbours_Å": {"Al54": "F68 1.81, F67 1.82, F74 1.83, Al55 2.86, Al38 2.87, Al59 2.91, Al58 2.94, Al49 3.02, Al37 3.10", "Al58": "F68 1.94, 8 Al at 2.69 to 2.94", "Al65": "F66 1.66, Al53 2.62, Al57 2.63, Al52 2.72, Al56 2.81", "F68": "Al54 1.81, Al58 1.94"}, "loewdin_charges_e": {"Al54": 0.95, "Al58": 0.28, "Al65": 0.65, "F68": -0.47, "mean of all atoms": 0.05}, "work_function_eV": 5.0, "dipole_e_Å": -0.57, "other_bonds_since_the_reactants": "Al34–Al51, Al41–Al62, Al44–Al62, Al45–Al50, Al53–Al62, Al55–Al57, Al57–Al65, Al57–F70 and 1 more formed, and Al34–Al62, Al38–Al50, Al39–Al55, Al41–Al57, Al44–Al57, Al45–Al57, Al45–Al61, Al46–Al62 and 11 more parted"}, {"state": "saddle 1", "is": "a saddle", "energy_eV": -0.52, "lengths_Å": {"Al65–F68": 3.57, "Al54–F68": 1.78, "Al58–F68": 2.3}, "angles_deg": {"Al54–F68–Al65": 116, "Al58–F68–Al65": 115}, "imaginary_wavenumber_per_cm": 126, "bonded_neighbours_Å": {"Al54": "F68 1.78, F67 1.82, F74 1.82, Al38 2.80, Al55 2.82, Al59 2.97, Al37 3.01, Al49 3.09, Al53 3.13", "Al58": "F68 2.30, Al63 2.67, Al46 2.72, Al42 2.76, Al41 2.78, Al59 2.84, Al53 2.88, Al62 2.92", "Al65": "F66 1.66, Al57 2.62, Al53 2.66, Al52 2.68, Al56 2.80", "F68": "Al54 1.78, Al53 2.28, Al58 2.30"}, "loewdin_charges_e": {"Al54": 0.97, "Al58": 0.15, "Al65": 0.63, "F68": -0.47, "mean of all atoms": 0.05}, "work_function_eV": 4.97, "dipole_e_Å": -0.55, "other_bonds_since_the_reactants": "Al34–Al51, Al41–Al62, Al44–Al62, Al45–Al50, Al53–Al62, Al53–F68, Al55–Al57, Al57–Al65 and 2 more formed, and Al34–Al62, Al38–Al50, Al39–Al55, Al41–Al57, Al44–Al57, Al45–Al57, Al45–Al61, Al46–Al62 and 10 more parted"}, {"state": "intermediate 1", "is": "a minimum", "energy_eV": -0.64, "lengths_Å": {"Al65–F68": 3.34, "Al54–F68": 1.78, "Al58–F68": 2.92}, "other_bonds_since_the_reactants": "Al34–Al51, Al41–Al62, Al44–Al62, Al45–Al50, Al48–Al49, Al53–Al62, Al53–F68, Al55–Al57 and 3 more formed, and Al34–Al62, Al36–Al64, Al37–Al49, Al38–Al50, Al39–Al55, Al41–Al57, Al44–Al57, Al45–Al57 and 13 more parted"}, {"state": "intermediate 2", "is": "a minimum", "energy_eV": -0.88, "lengths_Å": {"Al65–F68": 3.28, "Al58–F68": 3.78}, "bonded_neighbours_Å": {"Al58": "8 Al at 2.73 to 3.02", "Al65": "F66 1.66, Al57 2.63, Al53 2.63, Al56 2.78, Al52 2.82", "F68": "Al54 1.65"}, "loewdin_charges_e": {"Al54": 1.19, "Al58": -0.05, "Al65": 0.67, "F68": -0.53, "mean of all atoms": 0.05}, "work_function_eV": 5.21, "dipole_e_Å": -0.7, "other_bonds_since_the_reactants": "Al34–Al51, Al41–Al62, Al44–Al62, Al45–Al50, Al53–Al62, Al55–Al57, Al57–Al65, Al57–F70 and 1 more formed, and Al34–Al62, Al38–Al50, Al38–Al54, Al38–Al55, Al39–Al55, Al41–Al57, Al44–Al57, Al45–Al57 and 14 more parted"}, {"state": "saddle 2", "is": "a saddle", "energy_eV": -0.86, "lengths_Å": {"Al65–F68": 2.68, "Al54–F68": 1.68, "Al58–F68": 3.75}, "angles_deg": {"Al54–F68–Al65": 97, "Al58–F68–Al65": 87}, "imaginary_wavenumber_per_cm": 70, "bonded_neighbours_Å": {"Al54": "F68 1.68, F74 1.81, F67 1.82, Al53 2.74, Al58 2.84", "Al58": "8 Al at 2.75 to 3.02", "Al65": "F66 1.66, Al53 2.61, Al57 2.63, Al56 2.87, Al52 2.98", "F68": "Al54 1.68"}, "loewdin_charges_e": {"Al54": 1.16, "Al58": -0.08, "Al65": 0.73, "F68": -0.52, "mean of all atoms": 0.05}, "work_function_eV": 5.02, "dipole_e_Å": -0.58, "other_bonds_since_the_reactants": "Al34–Al51, Al41–Al62, Al44–Al62, Al45–Al50, Al53–Al62, Al55–Al57, Al57–Al65, Al57–F70 and 1 more formed, and Al34–Al62, Al38–Al50, Al38–Al54, Al38–Al55, Al39–Al55, Al41–Al57, Al44–Al57, Al45–Al57 and 13 more parted"}, {"state": "the path's end", "is": "a minimum", "energy_eV": -1.0, "lengths_Å": {"Al65–F68": 1.93, "Al54–F68": 1.79, "Al58–F68": 3.7}, "bonded_neighbours_Å": {"Al54": "F68 1.79, F67 1.81, F74 1.82, Al58 2.73, Al53 2.77, Al65 3.05", "Al58": "8 Al at 2.73 to 2.97", "Al65": "F66 1.67, F68 1.93, Al53 2.62, Al57 2.67, Al54 3.05, Al56 3.13", "F68": "Al54 1.79, Al65 1.93"}, "loewdin_charges_e": {"Al54": 1.08, "Al58": -0.1, "Al65": 0.86, "F68": -0.47, "mean of all atoms": 0.05}, "work_function_eV": 4.64, "dipole_e_Å": -0.35, "other_bonds_since_the_reactants": "Al41–Al62, Al44–Al62, Al45–Al50, Al53–Al62, Al54–Al65, Al55–Al57, Al57–Al65, Al57–F70 and 1 more formed, and Al34–Al62, Al35–Al51, Al38–Al50, Al38–Al54, Al38–Al55, Al39–Al55, Al41–Al57, Al44–Al57 and 15 more parted"}, {"state": "the surface after the step", "is": "a minimum", "bonded_neighbours_Å": {"Al54": "9 Al at 2.62 to 3.05", "Al58": "F72 1.84, F73 1.84, F74 1.85, 8 Al at 2.76 to 3.17"}, "loewdin_charges_e": {"Al54": -0.03, "Al58": 0.91, "mean of all atoms": 0.05}, "work_function_eV": 4.31, "dipole_e_Å": -0.12}, {"state": "the leaving gas", "is": "a molecule of AlF₂", "lengths_Å": {"Al65–F68": 1.64}, "bonded_neighbours_Å": {"Al65": "F68 1.64, F66 1.64", "F68": "Al65 1.64"}, "bader_charges_e": {"Al65": 1.78, "F68": -0.89}, "loewdin_charges_e": {"Al65": 1.23, "F68": -0.54, "mean of all atoms": 0.05}, "moments_muB": {"molecule": 1.0, "Al65": 0.87}, "homo_lumo_gap_eV": {"r²SCAN+rVV10": 2.51}}]}, "structures": {"about": "Positions in Å of the reacting groups and the atoms that hold them, with the vacuum along +z. The minima and saddles are r²SCAN+rVV10's. The slab is periodic in its plane, so two bonded atoms may be printed a cell apart.", "the path's start": "Al52 1.42 4.23 12.77; Al53 3.07 6.41 12.71; Al54 1.28 8.95 13.40; Al56 4.13 3.82 12.70; Al57 5.42 4.34 14.99; Al58 4.18 9.03 12.92; Al65 2.88 5.01 14.92; F66 1.97 5.20 16.29; F68 2.84 8.78 14.30", "saddle 1": "Al52 1.38 4.29 12.75; Al53 3.08 6.47 12.87; Al54 1.10 8.84 13.38; Al56 4.10 3.80 12.70; Al57 5.35 4.25 15.02; Al58 4.30 9.08 12.77; Al65 2.80 4.84 14.95; F66 1.86 4.85 16.31; F68 2.62 8.31 14.14", "saddle 2": "Al52 1.46 4.29 12.73; Al53 3.04 6.55 12.77; Al54 1.94 8.34 14.53; Al56 4.15 3.85 12.75; Al57 5.51 4.21 15.06; Al58 4.15 9.06 12.90; Al65 3.10 5.25 15.03; F66 1.90 4.80 16.08; F68 2.49 7.68 15.97", "the path's end": "Al52 1.41 4.26 12.71; Al53 3.04 6.47 12.69; Al54 2.03 8.36 14.45; Al56 4.12 3.85 12.78; Al57 5.47 4.29 15.09; Al58 4.18 9.06 12.92; Al65 3.16 5.62 15.17; F66 1.86 4.79 15.83; F68 2.62 7.36 15.81"}, "notes_on_the_results": {"doubts": ["As the surface before the step was relaxed, Al21–Al38 and Al26–Al38 formed, so it may differ from its description.", "By the path's start, Al34–Al51 and Al45–Al50 formed, and Al45–Al61, Al48–Al61 and Al50–F75 parted too. The equation doesn't show that, and the energies include it.", "By intermediate 1, Al36–Al64 parted too. The equation doesn't show that, and the energies include it.", "By intermediate 2, Al38–Al50 parted too. The equation doesn't show that, and the energies include it.", "By the path's end, Al35–Al51 and Al51–F70 parted too. The equation doesn't show that, and the energies include it."]}, "run_times": ["search for an adatom's site with the learned potential PET-MAD and D3(BJ), 2 runs (75 atoms): 1,019 to 1,255 s each on 16 vCPUs (AMD EPYC).", "r²SCAN+rVV10 relaxation, with the learned potential PET-MAD choosing the steps, 16 runs (72 to 75 atoms): 72 to 329 s each on 16 vCPUs (AMD EPYC, AMD EPYC 9755, Intel Xeon).", "r²SCAN+rVV10 single point, with a search for lower electronic states, 24 runs (72 to 75 atoms): 106 to 632 s each on 16 vCPUs (AMD EPYC, AMD EPYC 9755, Intel Xeon).", "r²SCAN+rVV10 relaxations of a molecule in the DFT code, from several shapes and spins (3 atoms): 200 s on 8 vCPUs (AMD EPYC).", "starts for a second search with the learned potential PET-MAD and D3(BJ), 2 runs (75 atoms): 357 to 374 s each on 8 vCPUs (AMD EPYC).", "searches for saddles and their ends with a learned potential, and not DFT, 2 runs (75 atoms): 22 to 36 s each on one shared H100.", "single points on a second search's paths with the learned potential PET-MAD and D3(BJ), 2 runs (75 atoms): 116 to 140 s each on 4 vCPUs (AMD EPYC).", "search for the step's paths with the learned potential PET-MAD and D3(BJ), 2 runs (75 atoms): 1,811 to 5,861 s each on 16 vCPUs (AMD EPYC, Intel Xeon).", "r²SCAN+rVV10 search for saddles and their ends in the DFT code, with the learned potential PET-MAD choosing the steps (75 atoms): 2,109 s on 16 vCPUs (AMD EPYC).", "relaxations with the learned potential PET-MAD and D3(BJ) (72 atoms): 586 s on 8 vCPUs (Intel Xeon).", "r²SCAN+rVV10 relaxation of a molecule in the DFT code, with the learned potential PET-MAD choosing the steps, 2 runs (3 atoms): 40 to 75 s each on 8 vCPUs (AMD EPYC, Intel Xeon).", "r²SCAN+rVV10 single point of a molecule in the DFT code, with a search for lower electronic states, 3 runs (3 atoms): 28 to 45 s each on 8 vCPUs (AMD EPYC).", "rev-vdW-DF2 single point of a molecule in the DFT code, with a search for lower electronic states (3 atoms): 34 s on 8 vCPUs (AMD EPYC).", "RPBE single point of a molecule in the DFT code, with a search for lower electronic states (3 atoms): 15 s on 8 vCPUs (AMD EPYC).", "rev-vdW-DF2 single point, with a search for lower electronic states, 2 runs (75 atoms): 123 to 193 s each on 16 vCPUs (AMD EPYC 9755, Intel Xeon).", "RPBE single point, with a search for lower electronic states, 2 runs (75 atoms): 60 to 123 s each on 16 vCPUs (AMD EPYC, AMD EPYC 9755).", "rev-vdW-DF2 single points on 6 structures in the DFT code, with a search for lower electronic states (75 atoms): 1,000 s on 16 vCPUs (AMD EPYC 9755).", "RPBE single points on 6 structures in the DFT code, with a search for lower electronic states (75 atoms): 827 s on 16 vCPUs (AMD EPYC 9755).", "r²SCAN+rVV10 single points on 6 structures in the DFT code, with a search for lower electronic states (75 atoms): 3,410 s on 16 vCPUs (AMD EPYC 9755).", "r²SCAN+rVV10 force constants by finite differences in the DFT code, 7 runs (72 to 75 atoms): 663 to 1,784 s each on 16 vCPUs (AMD EPYC, AMD EPYC 9755, Intel Xeon).", "r²SCAN+rVV10 force constants by finite differences in the DFT code (3 atoms): 128 s on 8 vCPUs (AMD EPYC)."]}